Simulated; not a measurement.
{"formula": "YScMo2", "space_group": "P4mm", "property": "orbital make-up of the electronic states", "method": {"name": "r²SCAN, with Löwdin's projections of the states", "program": "our DFT code", "known_error": "In our tests on 61 crystals, our DFT code and VASP agreed within 0.05 eV on a centre and 1 point on a share nine times in ten, but another choice of orbitals often changes a share by 10 to 60% of itself, and typically moves a centre by 0.1 eV, or by 0.3 for an early metal's d and 0.7 for a metal's p."}, "notes": ["Our DFT code projects the states on free atoms' orbitals, made orthogonal by Löwdin's method, and our own script averages over energy, so counts and shares are approximate.", "A shell's centre is the mean energy of the middle 80% of its filled states, over all its element's atoms, and its marks are the means around their 10% and 90% points. Its count includes its share of the bonds, so a formally empty shell has one too.", "Energies are from the Fermi level, and states are counted down to −17 eV. A shell may have gaps between its marks, so its centre is a mean and needn't be a level. Weight in a distant band can pull a mark far out, and the centre too.", "Densities of states are of both spins, and are converged to about 5%, except beside narrow peaks and in dips. Those at the Fermi level are averaged over about 0.1 eV, so beside a steep edge they take in its tail.", "The rest of the states lies in shells that aren't named, such as most elements' outer s, or in no orbital, as between the atoms. Most metals' empty p shells aren't projected on, so their neighbours' counts and shares take in part of that weight.", "The d shells of Y and Sc are wide enough to take in part of the neighbours' states, so their weight in the filled states and at the Fermi level can be too high."], "structure": {"cell": {"a": 3.257, "c": 7.991}, "sites": [["Y", "1a", 0, 0, 0], ["Sc", "1b", 0.5, 0.5, 0.3581], ["Mo", "1a", 0, 0, 0.5769], ["Mo", "1b", 0.5, 0.5, 0.7449]], "relaxed_in": "r²SCAN", "starting_structure": "a calculated one from the Alexandria database"}, "values": {"filled_shells": {"Y 4d": {"electrons_per_atom": 2.2, "centre_eV": -1.33, "lower_mark_eV": -3.0, "upper_mark_eV": -0.2}, "Sc 3d": {"electrons_per_atom": 1.7, "centre_eV": -1.29, "lower_mark_eV": -3.0, "upper_mark_eV": -0.2}, "Mo 4d": {"electrons_per_atom": 5.3, "centre_eV": -2.02, "lower_mark_eV": -3.5, "upper_mark_eV": -0.5}}, "states_at_the_fermi_level_per_eV_per_atom": 0.87, "mean_states_per_eV_per_atom_in_ranges_from_the_fermi_level": {"−1.5 to 0 eV": 1.07, "−0.3 to 0 eV": 1.0, "0 to 0.3 eV": 0.64, "0 to 1.5 eV": 1.01}, "shares_at_the_fermi_level_percent": {"Mo 4d": 37, "Y 4d": 26, "Sc 3d": 22, "the rest": 15}, "states_at_the_fermi_level_per_eV_per_atom_of_its_element": {"Y 4d": 0.92, "Sc 3d": 0.76, "Mo 4d": 0.65}}, "ground_state": {"method": "r²SCAN", "program": "our DFT code", "energy_above_hull_meV_per_atom": 113, "magnetic_order": "none"}, "notes_on_the_results": {"notes": ["Within 1.5 eV of the Fermi level the density of states, per eV and atom and averaged over about 0.1 eV, is highest (1.56) at +0.70 eV. It stays above half of that from +0.48 to +1.48 eV. Within 1.5 eV of the Fermi level it is lowest (0.48) at +0.30 eV."]}, "run_times": {"this_property": ["Our DFT code, r²SCAN single point with density of states (4 atoms, 605 k-points, 3,600-point k-mesh for the density of states): 30 s on 4 vCPUs (AMD EPYC)."]}}